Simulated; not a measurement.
{"film": "amorphous In–Ga–Zn oxide (In:Ga:Zn = 1:3:2)", "defect": "one N in place of an O", "series": "N atoms in place of O in amorphous In–Ga–Zn oxide (In:Ga:Zn = 1:3:2), from site to site", "method": "Plane-wave PAW DFT in our DFT code, at the one k-point (¼, ¼, ¼) and at the film's own fixed lattice. r²SCAN found the structures, with the middle of a smooth cutoff at 330 eV in the searches and then at 540 eV. HSE06, DD-PBE0 and HISS are single points at those structures, at 510 eV. DD-PBE0 has 1/ε∞ = 0.294 of exact exchange, by the film's calculated ε∞, and HISS is a double range-separated hybrid. An even number of electrons was relaxed without spin, and then tested for a lower magnetic state in r²SCAN, but not in the hybrids. \"HSE06, relaxed\" is no single point, but has each structure converged again in HSE06. At each charge DFT relaxed starting structures about the site. Where a first round of those gave a form of the wanted sort, with an even number of electrons, a learned potential proposed more. The lowest form of that sort was taken, which needn't be the lowest in the cell. Where hops were searched, it then settled, step by step, into any lower minimum that it reaches with its charge kept, either over less than 0.2 eV or, if that minimum is no hop away, by a way no higher than its lowest hop. The film wasn't annealed about it. At −1 it's the ion N³⁻ at the chosen O's site, or within 2.5 Å of it. At 0 that N has one hole, and at +1 it's bonded to a neighbouring O, wherever the two then lie. A lone N with two holes, or one that is bonded to several O, wasn't searched. A single hole counts as trapped if two atoms have at least 0.45 of its spin in r²SCAN, by Hirshfeld's moments. r²SCAN tends to spread a hole, and to distort the film too little about it. It may find none where a hybrid would, and the hybrids' single points may bind one too weakly. That, or a missed form, would make the correlation energy U too low. A formation energy has the Fermi level at the same method's conduction edge, counts N from ½N₂ and O from ½O₂ at rest, and has Kumagai and Oba's correction for a charge's images. A level (q/q′) is the Fermi level at which those charges' lowest forms tie. Unless they say otherwise, levels are counted from the same method's conduction edge in the perfect cell, with its atoms at rest, so a positive one is in the band. The valence edge is that cell's highest filled level, and a level under it means that the holes would rather be in the band. Two charges' forms may lie at different places, and what is calculated from both then includes the energy of that move. The edges are from a 2×2×2 mesh through Γ. Electrons that spread over more than a quarter of the atoms are the band's, and give no value. Atoms' charges and spins, lengths and harmonic wavenumbers are r²SCAN's, the last with all but the defect's own atoms held. A free energy adds the ideal gases, those atoms' modes and an O₂'s spin states, less the chosen O's three modes for each O of the film that those atoms include or replace, and no other change in the film's vibrations or edges. To see whether the glass itself had relaxed, each of r²SCAN's forms was undone and relaxed, which can miss a gain. A form one hop away wasn't, and may include one. It's the end of a hop that was recorded, and others may end lower. In, Ga and Zn count as bonded to O, F or N within 2.65, 2.35 and 2.5 Å, and to Cl within 0.35 more. Two anions are bonded within 2.1 Å, or 2.3 with Cl. A metal's count of O leaves out an added O₂. Its bond to O is broken or made if it passes that length by 0.15 Å on both sides. Coordinates are in Å from the middle of the defect's anions, or from the O that has most of a lone hole, as are a form's distances to the chosen site and to other forms. The film's change leaves out any atom that is added or taken out, with its bonds.", "film's_making": "The film is modelled by 8 cubic, periodic and stoichiometric cells of 168 atoms, with no surface and no hydrogen of their own. A learned potential cooled each from a melt, at 10 K/ps from 1,900 to 700 K, at no pressure. r²SCAN relaxed the cells to zero pressure, though a cube keeps a shear stress of about 1 GPa, and aged them: it put a vacancy (neutral, and +2) or a proton at each O, or a hydride beside each metal atom, relaxed, undid that and relaxed again, and kept any form that was over 0.04 eV lower with no O–O or metal–metal bond. A wider search can still find lower ones. A sputtered or ALD film isn't made so, and its structure may differ.", "known_errors": "At 30 sites of ten such defects in three compositions, r²SCAN's search was repeated with up to twice the starts and other random shakes. Of their 55 forms, 51 kept their energy within 0.05 eV. The other four differed by 0.3 to 0.5 eV (20 to 35% of r²SCAN's mean gap), two each way, so a search can miss a lower form. In cells four times as large, relaxed again in r²SCAN at the lower cutoff and with no new search, 55 formation energies moved by 0.13 eV, and 39 levels by 0.12 (root mean squares; both about 9% of that gap). Those of charged added O, of two holes and of two trapped electrons moved by up to 0.5. At the same structures, 16 r²SCAN levels differed in VASP by 0.04 eV, and 47 formation energies by 0.08 (root mean squares; 3 and 6% of that gap). From each method's conduction edge, 27 two-electron levels of added O, and of N, F or Cl in an O's place, lay on average 0.60 eV higher in r²SCAN than in the RPA with G₀W₀'s edge, and 0.42 higher in HSE06 (20 and 14% of G₀W₀'s gap). DD-PBE0's and HISS's differed from the RPA's by 2 and 4% of it (root mean squares).", "lab_check": "No energy or level of this defect in an amorphous film was compared with a measurement, so those and their trends with composition are unchecked. In crystals, the enthalpies of making Zn₃N₂, GaN and InN from their metals' oxides and N₂, with O₂ given off, were compared with measured ones, at 298 K and with r²SCAN's harmonic modes. HSE06's were 8% too low (0.39 eV for each N; a root mean square), which misses our bar of 0.2 eV, DD-PBE0's 8%, r²SCAN's 6% and HISS's 3%. HSE06's changes between metals were off by 22% of the measured changes, within our bar of 50%. In crystalline ZnO, the (0/−1) level's depth under the conduction edge was compared with a measured optical threshold. HSE06's was 45% too shallow (0.95 eV), which misses our bar of 0.3 eV, r²SCAN's 72%, DD-PBE0's 30% and HISS's 27%, though a threshold can overstate a level's depth. There HSE06 puts most of the neutral form's hole on N, as is observed. The level's change between oxides is unchecked. HSE06's gap of amorphous InGaZnO₄ is 21% under measured ones, and DD-PBE0's and HISS's are 8 to 9% over.", "cell": {"atoms": "In12 Ga36 Zn24 O96", "side_Å": 12.81, "film's_density_g/cm³": 5.48}, "site": "cell 2, site 167 (InGaZn), an O that was chosen at random, apart from its cell's others", "that_O_in_the_perfect_film": {"its_metals_(and_how_many_O_each_has)": "Ga at 1.84 Å (4 O), Zn at 1.89 Å (4 O), In at 2.16 Å (5 O)", "Bader_charge_e": -1.29, "electron's_potential_energy_over_the_mean_at_O_eV": 0.15, "atoms_within_3.5_Å_of_it_xyz": "O 0.00 0.00 0.00; Ga -1.71 0.65 -0.12; Zn 0.23 -1.77 -0.63; In 1.64 0.89 1.08; O -1.51 2.28 0.81; O 0.39 0.69 2.79; O -2.80 -0.89 0.25; O 1.74 -2.43 0.39; O -2.30 0.79 -1.87; O 2.53 1.69 -0.62; Zn 0.04 -1.25 2.98; O 0.60 -2.18 -2.63"}, "cell's_gap_eV": {"r²SCAN": 1.63, "HSE06": 2.78, "DD-PBE0": 3.92, "HISS": 3.7, "HSE06, relaxed": 2.83}, "calculated_static_permittivity_in_the_correction": 11.3, "charges": [{"charge": "+1", "starting_structures": "33, of which 1 shared their charge with a band, or had no bond to hold it", "it_is": "N bonded to an O", "bonds": ["O–N at 1.523 Å"], "its_anions": [{"atom": "O", "its_metals_(and_how_many_O_each_has)": "Ga at 1.90 Å (5 O), Zn at 2.00 Å (4 O), Zn at 2.42 Å (3 O)", "Bader_charge_e": -0.91}, {"atom": "N", "its_metals_(and_how_many_O_each_has)": "Zn at 1.90 Å (3 O), Zn at 2.06 Å (4 O), In at 2.18 Å (4 O)", "Bader_charge_e": -0.82}], "from_the_chosen_site_Å": 2.19, "film's_change": {"furthest_move": "Ga by 0.79 Å", "move_over_0.5_Å": "1 Ga and 1 Zn", "bonds_broken": "1 Zn–O", "bonds_made": "1 Ga–O"}, "atoms_within_3.5_Å_xyz": "O 0.49 -0.56 -0.15; N -0.49 0.56 0.15; Zn -1.57 0.00 -1.31; Ga 2.28 -0.06 -0.56; Zn -1.17 0.33 2.08; In 0.50 2.46 0.59; Zn 0.34 -2.47 -0.74; O 2.23 1.12 1.08; O 0.25 -0.65 3.07; O -2.24 -1.85 -1.34; O -2.68 -0.91 1.55; O 2.01 -1.97 -1.69; O -0.95 -0.40 -3.19; O 2.46 0.90 -2.14; Zn 1.94 0.18 2.82; O -0.91 2.49 2.19", "its_own_atoms'_wavenumbers_cm⁻¹": [780, 674, 540, 446, 365, 204], "highest_filled_Kohn–Sham_level,_where_it's_over_the_valence_edge_and_lies_at_the_defect,_from_the_conduction_edge_eV": {"r²SCAN": -1.18, "HSE06": -2.23, "DD-PBE0": -3.33, "HISS": -3.09, "HSE06, relaxed": -2.19}, "formation_energy_eV": {"r²SCAN": 5.66, "HSE06": 5.91, "DD-PBE0": 6.47, "HISS": 6.69, "HSE06, relaxed": 5.92}, "of_which_the_images'_correction_in_r²SCAN_eV": 0.1, "to_add_for_a_free_energy_eV": {"against": "1 bar of N₂ and 0.2 bar of O₂"}}, {"charge": "0", "starting_structures": "7, of which 1 shared their charge with a band, or had no bond to hold it", "its_anions": [{"atom": "N", "its_metals_(and_how_many_O_each_has)": "Zn at 1.91 Å (3 O), Ga at 1.91 Å (3 O), In at 2.19 Å (4 O)", "Bader_charge_e": -1.11, "spin": 0.81}], "atoms_with_at_least_0.1_of_the_hole's_spin": [{"atom": "N", "its_metals_(and_how_many_O_each_has)": "Zn at 1.91 Å (3 O), Ga at 1.91 Å (3 O), In at 2.19 Å (4 O)", "Bader_charge_e": -1.11, "spin": 0.81, "is_the_defect's_own_atom": true}], "from_the_chosen_site_Å": 0.01, "film's_change": {"furthest_move": "O by 0.07 Å"}, "atoms_within_3.5_Å_xyz": "N 0.00 0.00 0.00; Zn 0.25 -1.77 -0.65; Ga -1.79 0.68 -0.09; In 1.66 0.90 1.11; O 0.37 0.68 2.82; O -1.58 2.31 0.85; O -2.86 -0.88 0.28; O 1.74 -2.46 0.40; O -2.34 0.80 -1.85; O 2.55 1.70 -0.61; Zn 0.03 -1.26 3.02; O 0.63 -2.22 -2.62", "formation_energy_eV": {"r²SCAN": 4.38, "HSE06": 4.47, "DD-PBE0": 4.47, "HISS": 4.52, "HSE06, relaxed": 4.46}}, {"charge": "−1", "starting_structures": "25", "it_is": "a nitride ion", "its_anions": [{"atom": "N", "its_metals_(and_how_many_O_each_has)": "Ga at 1.86 Å (3 O), Zn at 1.90 Å (3 O), Zn at 2.11 Å (3 O), In at 2.14 Å (4 O)", "Bader_charge_e": -1.53}], "from_the_chosen_site_Å": 0.52, "film's_change": {"furthest_move": "Zn by 0.64 Å", "move_over_0.5_Å": "1 Zn", "bonds_broken": "1 In–O"}, "atoms_within_3.5_Å_xyz": "N 0.00 0.00 0.00; Ga -1.61 0.81 -0.46; Zn 0.35 -1.46 -1.15; Zn 0.09 -0.93 1.90; In 1.60 1.25 0.67; O 0.35 1.10 2.47; O 1.83 -2.23 -0.10; O -2.94 -0.61 -0.16; O -1.59 2.54 0.42; O -1.38 -2.25 1.68; O -2.20 1.03 -2.22; O 2.51 1.98 -1.08; O -0.87 -3.14 -1.24", "its_own_atoms'_wavenumbers_cm⁻¹": [688, 643, 385], "highest_filled_Kohn–Sham_level,_where_it's_over_the_valence_edge_and_lies_at_the_defect,_from_the_conduction_edge_eV": {"r²SCAN": -1.16, "HSE06": -2.15, "DD-PBE0": -3.24, "HISS": -2.93, "HSE06, relaxed": -2.21}, "formation_energy_eV": {"r²SCAN": 3.92, "HSE06": 3.71, "DD-PBE0": 3.29, "HISS": 3.58, "HSE06, relaxed": 3.68}, "of_which_the_images'_correction_in_r²SCAN_eV": 0.12, "to_add_for_a_free_energy_eV": {"against": "1 bar of N₂ and 0.2 bar of O₂", "100 °C": -0.04}}], "between_the_charges'_forms_in_r²SCAN_Å": {"+1 and 0": 2.2, "+1 and −1": 1.9, "0 and −1": 0.5}, "levels_from_the_conduction_edge_eV": {"(+1/−1)": {"r²SCAN": -0.87, "HSE06": -1.1, "DD-PBE0": -1.59, "HISS": -1.55, "HSE06, relaxed": -1.12}, "(+1/0)": {"r²SCAN": -1.28, "HSE06": -1.44, "DD-PBE0": -2.0, "HISS": -2.16, "HSE06, relaxed": -1.46}, "(0/−1)": {"r²SCAN": -0.46, "HSE06": -0.76, "DD-PBE0": -1.18, "HISS": -0.94, "HSE06, relaxed": -0.78}}, "those_levels_over_the_valence_edge_eV": {"(+1/−1)": {"r²SCAN": 0.76, "HSE06": 1.68, "DD-PBE0": 2.33, "HISS": 2.15, "HSE06, relaxed": 1.71}, "(+1/0)": {"r²SCAN": 0.35, "HSE06": 1.34, "DD-PBE0": 1.92, "HISS": 1.54, "HSE06, relaxed": 1.37}, "(0/−1)": {"r²SCAN": 1.17, "HSE06": 2.03, "DD-PBE0": 2.74, "HISS": 2.76, "HSE06, relaxed": 2.05}}, "correlation_energy_U,_the_second_electron's_level_less_the_first's_eV": {"r²SCAN": 0.82, "HSE06": 0.69, "DD-PBE0": 0.82, "HISS": 1.22, "HSE06, relaxed": 0.67}, "stablest_of_these_charges_at_the_conduction_edge,_before_any_hop": {"r²SCAN": "−1", "HSE06": "−1", "DD-PBE0": "−1", "HISS": "−1", "HSE06, relaxed": "−1"}, "those_methods_agree_on_it": true, "note_on_the_runs": "A run of rough relaxations has up to four, with the time of all and the steps of the longest.", "run_times": ["rough r²SCAN relaxations of a search, in our DFT code, 26 runs (168 atoms): 59 to 1,803 s each on 4 vCPUs (AMD EPYC, Intel Xeon).", "relaxations with a learned potential, and not DFT, 2 runs (168 atoms): 4 to 6 s each on one shared H100.", "r²SCAN relaxation and single point, in our DFT code, 4 runs (168 atoms): 171 to 603 s each on 8 vCPUs (AMD EPYC, Intel Xeon).", "single points in HSE06, DD-PBE0, HISS, with the search for lower states, in our DFT code, 3 runs (168 atoms): 53 to 122 s each on one H100.", "HSE06 relaxation and single point, in our DFT code, 4 runs (168 atoms): 20 to 46 s each on one H100.", "r²SCAN force constants by finite differences, in our DFT code, 3 runs (168 atoms): 218 to 1,002 s each on 8 vCPUs (AMD EPYC, Intel Xeon).", "the molecule N₂ in each method, with its modes, in our DFT code (2 atoms): 301 s on 8 vCPUs (Intel Xeon).", "the molecule O₂ in each method, in our DFT code (2 atoms): 68 s on one H200.", "rough r²SCAN relaxations of a search, in our DFT code (168 atoms): 31 s on 8 vCPUs (AMD EPYC).", "single points in HSE06, DD-PBE0, HISS, with the search for lower states, in our DFT code (168 atoms): 41 s on one H200.", "single points in r²SCAN, HSE06, DD-PBE0, HISS, with the search for lower states, in our DFT code (168 atoms): 127 s on one H200.", "single points in HSE06, with the search for lower states, in our DFT code (168 atoms): 43 s on one H200."]}